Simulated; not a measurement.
{"formula": "Cu5Zn", "space_group": "P-62m", "property": "orbital make-up of the electronic states", "method": {"name": "r²SCAN, with Löwdin's projections of the states", "program": "our DFT code", "known_error": "In our tests on 61 crystals, our DFT code and VASP agreed within 0.05 eV on a centre and 1 point on a share nine times in ten, but another choice of orbitals often changes a share by 10 to 60% of itself, and typically moves a centre by 0.1 eV, or by 0.3 for an early metal's d and 0.7 for a metal's p."}, "notes": ["Our DFT code projects the states on free atoms' orbitals, made orthogonal by Löwdin's method, and our own script averages over energy, so counts and shares are approximate.", "A shell's centre is the mean energy of the middle 80% of its filled states, over all its element's atoms, and its marks are the means around their 10% and 90% points. Its count includes its share of the bonds, so a formally empty shell has one too.", "In our tests against measurement (in arXiv:1505.05245 and arXiv:2007.11150), r²SCAN put the d states of Zn and Cd 1.6 to 3.2 eV too high.", "Energies are from the Fermi level, and states are counted down to −12 eV, or −17 for Zn 3d. A shell may have gaps between its marks, so its centre is a mean and needn't be a level. Weight in a distant band can pull a mark far out, and the centre too.", "Densities of states are of both spins, and are converged to about 5%, except beside narrow peaks and in dips. Those at the Fermi level are averaged over about 0.1 eV, so beside a steep edge they take in its tail."], "caution": "Some of these results are doubtful; see the notes after them.", "structure": {"cell": {"a": 4.417, "c": 4.169}, "sites": [["Cu", "2c", "1/3", "2/3", 0], ["Cu", "3g", 0.3365, 0, 0.5], ["Zn", "1a", 0, 0, 0]], "relaxed_in": "r²SCAN", "starting_structure": "a calculated one from the Alexandria database"}, "values": {"filled_shells": {"Cu 3d": {"electrons_per_atom": 9.8, "centre_eV": -3.11, "lower_mark_eV": -4.6, "upper_mark_eV": -2.0}, "Zn 3d": {"electrons_per_atom": 10.0, "centre_eV": -7.68, "lower_mark_eV": -7.8, "upper_mark_eV": -7.0}}, "states_at_the_fermi_level_per_eV_per_atom": 0.27, "mean_states_per_eV_per_atom_in_ranges_from_the_fermi_level": {"−1.5 to 0 eV": 0.35, "−0.3 to 0 eV": 0.28, "0 to 0.3 eV": 0.26, "0 to 1.5 eV": 0.26}, "shares_at_the_fermi_level_percent": {"Cu 3d": 27, "the rest": 73}, "states_at_the_fermi_level_per_eV_per_atom_of_its_element": {"Cu 3d": 0.088, "Zn 3d": 0.008}}, "ground_state": {"method": "r²SCAN", "program": "our DFT code", "energy_above_hull_meV_per_atom": 3, "magnetic_order": "none"}, "notes_on_the_results": {"notes": ["Within 1.5 eV of the Fermi level the density of states, per eV and atom and averaged over about 0.1 eV, is highest (0.43) at −1.45 eV. Within 1.5 eV of the Fermi level it is lowest (0.25) at +0.70 eV.", "The rest of the states lies in shells that aren't named, such as most elements' outer s, or in no orbital, as between the atoms. At the Fermi level it is so large that the named shells are a poor description. Most metals' empty p shells aren't projected on, so their neighbours' counts and shares take in part of that weight."]}, "run_times": {"this_property": ["Our DFT code, r²SCAN single point with density of states (6 atoms, 9×9×9 k-mesh, 4,624-point k-mesh for the density of states): 1.8 min on 4 vCPUs (Intel Xeon)."]}}